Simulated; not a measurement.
{"formula": "PbF2", "space_group": "Fm-3m", "property": "relaxed structure and ground state", "method": {"name": "HSEsol", "program": "dft", "in_general": "The crystal is relaxed with density functional theory in a plane-wave PAW code, using HSEsol, a hybrid of PBEsol with a quarter of exact exchange at short range, with spin. DFT starts from a learned potential's guess (PET-MAD or PET-OMat) where that lies near the starting structure, and from the starting structure too where the guess goes far. A few collinear magnetic orders are tried wherever a moment survives, and the relaxation keeps the starting symmetry unless such an order lowers it. All this is at 0 K, for perfectly ordered crystals, without zero-point energy, spin–orbit coupling, a Hubbard U or long-range dispersion forces. Here r²SCAN relaxes each crystal first and searches its magnetic orders. HSEsol then relaxes it again on a coarser k-mesh, and its energy is corrected to the usual mesh by the change that r²SCAN shows between the two. In HSE06, where we tested it, that leaves an error of about 2 meV per atom in an insulator, and up to 20 in a metal. Where both functionals give a crystal no moments and a gap of over 0.15 eV, and r²SCAN shows that the coarser mesh displaces its structure, that is corrected in the same way.", "caveats": ["Spin–orbit coupling, which is left out, may narrow this gap. In our tests on 186 insulators with lead, pooled over methods from PBE and r²SCAN to hybrids and G₀W₀, it took 0.3 eV off the gap in the median, and up to 1.4.", "HSEsol keeps HSE06's screening length, which HSE06's authors chose partly by its agreement with 13 solids' measured band gaps, and this crystal may have been among them."]}, "structure": {"cell": {"a": 5.877}, "sites": [["Pb", "4a", 0, 0, 0], ["F", "8c", 0.25, 0.25, 0.25]], "relaxed_in": "HSEsol", "starting_structure": "a measured one from the Crystallography Open Database", "before_relaxation": {"space_group": "Fm-3m", "cell": {"a": 5.94}, "sites": [["Pb", "4a", 0, 0, 0], ["F", "8c", 0.25, 0.25, 0.25]]}}, "values": {"volume_Å3_per_atom": 16.91, "density_g_per_cm3": 8.02, "formation_energy_eV_per_atom": -2.378, "band_gap_eV": 5.6, "least_direct_gap_eV": 5.74, "magnetic_order": "none"}, "measured": ["Measured at an unlisted temperature: a = 5.940 Å (Achary and Tyagi, Powder Diffraction, 2005; COD 9014557). The relaxed volume is 3.1% smaller."], "notes_on_the_results": {"notes": ["Relaxed PbF₂: space group Fm-3m, 3 atoms in the primitive cell, 16.91 Å³ per atom, 8.02 g/cm³", "Neighbours: Pb has 8 F at 2.54 Å [PbF₈ cube]. F has 4 Pb at 2.54 Å.", "Formation energy: −2.378 eV per atom, from fcc Pb (space group Fm-3m) and F₂ molecules.", "Magnetism: no moments.", "r²SCAN had relaxed the crystal to 17.30 Å³ per atom.", "Band gap (HSEsol): 5.60 eV, indirect, from W to X. The least direct gap is 5.74 eV, at X. Spin–orbit coupling, which is left out, may narrow this gap. In our tests on 186 insulators with lead, pooled over methods from PBE and r²SCAN to hybrids and G₀W₀, it took 0.3 eV off the gap in the median, and up to 1.4. On this structure r²SCAN's gap is 4.92 eV, and its least direct gap is 5.07 eV."]}, "run_times": {"this_calculation": ["r²SCAN single point, 3 runs (3 atoms): from 2 s (9×9×9 k-mesh) to 3 s (6×6×6 k-mesh, spin-polarised) on 4 vCPUs (Intel Xeon), summing to 7 s.", "r²SCAN relaxation, 2 runs (3 atoms): 3 s (6×6×6 k-mesh, 4 steps) and 3 s (9×9×9 k-mesh, 2 steps) on 4 vCPUs (Intel Xeon).", "HSEsol relaxation (3 atoms, 4×4×4 k-mesh, 5 steps): 67 s on 16 vCPUs (Intel Xeon).", "r²SCAN single point with band energies, 2 runs (3 atoms, 6×6×6 k-mesh): 1 s (bands at 9 k-points) and 2 s (bands at 47 k-points) on 4 vCPUs (Intel Xeon).", "HSEsol single point with band energies, 2 runs (3 atoms, 5×5×5 k-mesh): 4 s (bands at 1 k-point) and 5 s (bands at 3 k-points) on 16 vCPUs (Intel Xeon).", "Together these used 21 vCPU-minutes."]}}